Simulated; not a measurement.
{"formula": "RbNaS", "space_group": "P4/nmm", "property": "point defect", "of": {"defect": "interstitial S"}, "method": {"name": "DD-RSH-CAM supercell at one k-point, with the atoms held where r²SCAN+rVV10 left them after a search in PBEsol, and corrected for its size", "program": "VASP 6.6.1, with our DFT code for the band gap and the permittivities, and pydefect 0.10.1 for the correction"}, "notes": ["Charges from +2 to −2 were calculated, in a supercell of 48 atoms whose images lie 12.0 Å apart. There, at one mean-value k-point, away from Γ, VASP relaxed 17 defect structures with PBEsol, and then, with r²SCAN+rVV10, the best at each charge that the defect held. A relaxation stops, often at its first step in the second functional, once it is predicted to gain under 4 meV more in the first or 8 meV in the second, and that gain is counted. One that runs out of steps may have up to 50 meV left. The size correction (after Kumagai and Oba) uses a static permittivity of 6.9 to 7.6 by axis.", "Only its likeliest places were calculated, so a lower one may have been missed. Only the nearest neighbours are listed, so longer bonds may be left out.", "The remaining notes are on the crystal's structure and ground state.", "The gap in r²SCAN+rVV10 is typically 20 to 30% too narrow, by our tests."], "caution": "Some of these results are doubtful; see the notes after them.", "values": {"host_band_gap_eV": 4.77, "stable_charges": [2, 0, -2], "transition_levels": [{"charges": "+2/0", "above_valence_band_eV": 1.01, "below_conduction_band_eV": 3.76}, {"charges": "0/-2", "above_valence_band_eV": 4.23, "below_conduction_band_eV": 0.53}]}, "structure": {"origin_choice": 2, "cell": {"a": 4.664, "c": 7.508}, "sites": [["Rb", "2c", 0.25, 0.25, 0.3509], ["Na", "2a", 0.75, 0.25, 0], ["S", "2c", 0.25, 0.25, 0.7943]], "relaxed_in": "r²SCAN+rVV10", "starting_structure": "a measured one from the Crystallography Open Database"}, "ground_state": {"method": "r²SCAN+rVV10", "program": "our DFT code", "energy_above_hull_meV_per_atom": 0, "magnetic_order": "none"}, "notes_on_the_results": {"notes": ["VASP then ran DD-RSH-CAM on five of the defect's structures and on the perfect cell, with the atoms held. Those are the states that were stable in r²SCAN or might become so, and the hybrid hasn't tested any other charge. The valence-band top is the perfect cell's highest level, moved by r²SCAN's step from its k-point to the true top, and the gap of 4.8 eV is DD-RSH-CAM's by our DFT code. DD-RSH-CAM's share of exact exchange falls from 100% at short range to 30% at long range, which is the inverse of the crystal's electronic permittivity, and is half way between at 0.4 Å.", "As the Fermi level rises through the gap, the defect's charge goes from +2 to 0, then −2. (+2/0) lies 1.01 eV above the valence-band top and 3.76 eV below the conduction-band bottom. It takes more than one electron at once (negative U), and there the charge +1 lies 0.30 eV higher. (0/−2) lies 4.23 eV above the valence-band top and 0.53 eV below the conduction-band bottom. It takes more than one electron at once (negative U), and there the charge −1 lies 0.30 eV higher.", "Counting from the valence-band top, the study from r²SCAN+rVV10's energies, in HSE06's gap of 3.5 eV, has (+2/+1) at 0.02 eV; (+1/0) at 0.25 eV; (0/−2) at 3.33 eV. That puts (+2/+1) 3.45 eV, (+1/0) 3.21 eV and (0/−2) 0.13 eV below HSE06's conduction-band bottom.", "At a charge of −2, it has 2 Na at 2.79 Å and 4 Rb at 2.94 Å, and 2 Na atoms have moved 1.0 Å towards it. At a charge of 0, it has 1 S at 2.06 Å, and one S atom has moved 0.8 Å away from it. At a charge of +2, it has 2 S at 2.10 Å, and 2 Rb atoms have moved 0.7 to 0.9 Å away from it.", "At a charge of +1, DD-RSH-CAM leaves a force of 1.3 eV/Å, net of any in the perfect cell, on an atom of a localised state that misses being stable by 0.30 eV, so that state might gain up to some tenths of an eV by relaxing.", "In the study in r²SCAN, the last hole at a charge of +2 is bound hardly more deeply, if at all, than one that traps itself in the perfect crystal, which gains 0.19 eV with its self-interaction avoided. So it may belong or pass to the host, and that charge may not be stable.", "The remaining notes are on the crystal's structure and ground state.", "Learned potentials relaxed some other structures of this formula and put them higher, and DFT didn't calculate them, so one may still be lower."], "on_the_method": {"known_error": "This sort of defect wasn't checked systematically, but donors' levels deeper than 0.1 eV were 0.4 eV from measured ones on average, and anion vacancies' 0.2 eV."}}, "run_times": {"this_property": ["Our DFT code, r²SCAN DFPT permittivity and Born charges with their ground state (6 atoms, 75 k-points, further k-points of its own for the field's response): 13 s on 4 vCPUs (AMD EPYC).", "Our DFT code, RPA@r²SCAN dielectric matrix at one q-point with its ground state (6 atoms, 4 k-points, 681 empty bands, 150 eV screening cutoff): 18 s on 16 vCPUs (Intel Xeon).", "Our DFT code, DD-RSH-CAM single point (6 atoms, 75 k-points): 19 s on 16 vCPUs (Intel Xeon).", "Our DFT code, DD-RSH-CAM's screened stand-in single point with band energies (6 atoms, 75 k-points, bands at 1 k-point): 25 s on 16 vCPUs (Intel Xeon).", "Our DFT code, r²SCAN single point, 2 runs (6 atoms): 6 s (75 k-points) and 9 s (256 k-points) on 4 vCPUs (AMD EPYC).", "Our DFT code, r²SCAN single point with band energies, 3 runs (6 atoms, 75 k-points): from 4 s (bands at 5 k-points) to 10 s (bands at 63 k-points) on 4 vCPUs (AMD EPYC), summing to 22 s.", "Our DFT code, HSE06 single point (6 atoms, 32 k-points): 8 s on 16 vCPUs (Intel Xeon).", "Our DFT code, r²SCAN single point with band energies (6 atoms, 128 k-points, bands at 4 k-points): 5 s on 4 vCPUs (Intel Xeon).", "Our DFT code, r²SCAN DFPT Γ-point phonons, permittivity and Born charges with their ground state (6 atoms, 75 k-points, further k-points of its own for the field's response): 22 s on 4 vCPUs (Intel Xeon).", "pydefect, finite-size charge corrections, 20 runs: 1 to 4 s each on 4 vCPUs, summing to 43 s.", "Its runs, timed or not, include those on the perfect crystal, and the semilocal search for the defect's structures."]}}